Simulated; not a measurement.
{"material": "amorphous As₅₀Sn₁₅Te₃₅", "nominal_atomic_percent": {"As": 50.0, "Sn": 15.0, "Te": 35.0}, "how_its_cells_were_made": "A learned potential (a NEP) cooled 6 melts of about 100 atoms (starting temperature 1200 K) at 0.7 K/ps, under 0.3 GPa, and another, PET-MAD, annealed them. VASP, in r²SCAN+rVV10 without spin, then relaxed each glass's atoms and volume at 0 K. The melts were cooled under a load, which was chosen to bring six trial glasses near their measured densities. So fast a quench leaves more disorder than a real glass has, and the composition may really crystallise or unmix.", "cell": "Number 3 of 6. One cell's values scatter about the glass's.", "atoms_in_the_cell": {"As": 50, "Sn": 15, "Te": 35}, "structure": {"method": "A learned potential's quench, last relaxed in r²SCAN+rVV10 by our DFT code.", "cubic_cell_side_angstrom": 14.378, "positions_angstrom": {"As": [[12.58, 8.37, 12.28], [8.92, 8.66, 3.12], [6.21, 6.15, 1.73], [0.79, 8.98, 9.66], [13.05, 9.09, 8.43], [8.21, 2.75, 7.18], [6.92, 0.24, 1.16], [6.52, 3.67, 1.78], [14.22, 3.02, 10.89], [7.37, 14.31, 9.43], [0.6, 7.77, 3.14], [10.25, 11.86, 7.86], [14.16, 7.55, 0.78], [0.4, 5.54, 4.22], [14.02, 1.42, 0.21], [11.17, 9.94, 13.62], [10.06, 5.23, 4.57], [2.03, 2.73, 3.69], [6.27, 6.01, 4.23], [14.32, 4.28, 2.12], [12.26, 13.59, 2.1], [9.17, 11.29, 11.19], [14.02, 13.77, 4.12], [14.09, 13.3, 0.46], [7.93, 13.06, 12.42], [8.07, 11.89, 9.08], [3.74, 5.71, 1.7], [3.64, 5.94, 13.62], [0.65, 2.66, 5.76], [3.04, 7.85, 2.69], [9.36, 5.89, 8.43], [1.59, 0.17, 12.12], [7.33, 3.78, 4.09], [8.42, 7.03, 4.94], [11.73, 1.51, 1.19], [9.27, 13.66, 6.49], [12.51, 5.81, 1.38], [6.84, 12.32, 0.17], [4.04, 8.91, 10.94], [11.32, 8.58, 10.12], [11.35, 6.1, 9.86], [9.07, 0.22, 2.37], [9.35, 0.92, 8.3], [2.8, 4.87, 4.69], [1.37, 13.46, 2.29], [4.39, 3.32, 7.42], [10.21, 4.19, 6.84], [10.09, 12.5, 1.49], [13.6, 0.96, 12.21], [2.11, 4.23, 7.04]], "Sn": [[1.27, 10.84, 2.87], [9.52, 8.48, 7.18], [4.48, 11.19, 9.24], [2.14, 8.22, 12.83], [8.14, 8.75, 11.18], [13.43, 6.42, 7.8], [6.9, 11.15, 5.48], [1.42, 10.7, 6.55], [4.15, 6.07, 10.31], [7.55, 4.06, 9.5], [4.51, 8.41, 5.27], [9.99, 5.44, 12.38], [5.9, 1.91, 5.57], [12.98, 0.42, 7.66], [8.03, 1.8, 13.34]], "Te": [[8.96, 3.76, 0.87], [9.19, 8.26, 13.93], [6.43, 9.51, 2.95], [4.82, 13.37, 11.15], [9.62, 2.64, 11.11], [0.0, 10.25, 11.99], [11.3, 0.41, 5.36], [1.67, 12.01, 8.98], [12.6, 9.61, 1.41], [9.75, 10.59, 4.75], [5.84, 9.31, 12.77], [13.37, 11.38, 5.25], [10.29, 13.63, 13.51], [0.7, 6.53, 10.76], [12.07, 12.92, 9.5], [3.57, 11.36, 4.86], [11.76, 7.16, 5.37], [4.9, 2.8, 10.07], [4.3, 12.79, 13.81], [1.75, 4.16, 13.37], [6.53, 8.94, 7.55], [3.02, 1.63, 13.89], [12.36, 4.31, 13.61], [7.03, 13.85, 3.84], [12.51, 2.8, 3.35], [5.41, 5.73, 7.59], [5.68, 3.49, 12.9], [1.78, 7.97, 6.95], [3.24, 9.74, 0.89], [5.5, 13.97, 7.56], [12.6, 2.98, 8.78], [1.71, 1.49, 9.87], [1.24, 0.2, 6.46], [3.79, 0.85, 3.95], [6.85, 5.87, 11.72]]}}, "density": {"method": "The volume that VASP's r²SCAN+rVV10 gave after the learned potential's quench.", "known_error": "It was about 4% under the measured density in 32 chalcogenide glasses and films.", "g_per_cm3": 5.58}, "thermal_conductivity": {"method": "Calculated by the harmonic theory of Allen and Feldman, in r²SCAN+rVV10 without spin, by our plane-wave PAW DFT code. That relaxed the cell's atoms again at its volume, to 0.003 eV/Å, and found its force constants by perturbation theory, at 300 eV and Γ. They were interpolated to 4×4×4 wavevectors. The long-ranged forces of the Born charges are left out in this cell, where the filled and empty levels at that k-point, which may be a defect's, lie within 0.5 eV, and the levels there are smeared by 0.05 eV. A mode's diffusivity sums its couplings to the others by the heat flux, and we gave that sum's delta function a Gaussian's standard deviation of 0.34 meV, which is four spacings of the lower half of the modes. The modes have Bose–Einstein statistics, and the structure is frozen at every temperature. Anharmonicity, the long free paths of sound waves, any electrons' heat and a film's interfaces are left out.", "known_error": "It usually reads low, and it failed its check on changes. For about 35 chalcogenide glasses and films at room temperature, it gave a median of about 0.75 of the measured value, and 0.6 to 1.15 for eight in ten. Most bulk selenides read about 0.7, as did Ge₂Sb₂Te₅, the best-measured film, while one laboratory's films and two Te-rich glasses mostly read high. It followed the changes among bulk Ge–Ga–Se glasses, but among like tellurides it did worse than assuming none. Other temperatures are unchecked, and many such glasses soften or crystallise below 600 K.", "at_300_k_w_per_m_k": 0.159, "along_x_y_and_z_at_300_k_w_per_m_k": [0.157, 0.156, 0.165], "by_temperature_w_per_m_k": {"100 K": 0.148, "150 K": 0.155, "200 K": 0.157, "250 K": 0.158, "300 K": 0.159, "400 K": 0.16, "500 K": 0.16, "600 K": 0.16}}, "run_times": ["r²SCAN+rVV10 relaxation, perturbation theory and Allen–Feldman sums in our DFT code (100 atoms): 1,138 s on 16 vCPUs (AMD EPYC)."]}